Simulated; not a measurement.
{"formula": "SrMg9Ga3", "space_group": "C2/m", "property": "orbital make-up of the electronic states", "method": {"name": "r²SCAN, with Löwdin's projections of the states", "program": "our DFT code", "known_error": "In our tests on 61 crystals, our DFT code and VASP agreed within 0.05 eV on a centre and 1 point on a share nine times in ten, but another choice of orbitals often changes a share by 10 to 60% of itself, and typically moves a centre by 0.1 eV, or by 0.3 for an early metal's d and 0.7 for a metal's p."}, "notes": ["Our DFT code projects the states on free atoms' orbitals, made orthogonal by Löwdin's method, and our own script averages over energy, so counts and shares are approximate.", "A shell's centre is the mean energy of the middle 80% of its filled states, over all its element's atoms, and its marks are the means around their 10% and 90% points. Its count includes its share of the bonds, so a formally empty shell has one too.", "Energies are from the Fermi level, and states are counted down to −17 eV. A shell may have gaps between its marks, so its centre is a mean and needn't be a level. Weight in a distant band can pull a mark far out, and the centre too.", "Densities of states are of both spins, and are converged to about 5%, except beside narrow peaks and in dips. Those at the Fermi level are averaged over about 0.1 eV, so beside a steep edge they take in its tail.", "The empty d shell of Sr is projected on for the shares, and not for the counts.", "The d shell of Sr is wide enough to take in part of the neighbours' states, so its weight at the Fermi level can be too high."], "caution": "Some of these results are doubtful; see the notes after them.", "values": {"filled_shells": {"Ga 4s": {"electrons_per_atom": 1.6, "centre_eV": -6.2, "lower_mark_eV": -8.6, "upper_mark_eV": -1.9}, "Ga 4p": {"electrons_per_atom": 3.4, "centre_eV": -2.68, "lower_mark_eV": -5.6, "upper_mark_eV": -0.7}}, "states_at_the_fermi_level_per_eV_per_atom": 0.38, "mean_states_per_eV_per_atom_in_ranges_from_the_fermi_level": {"−1.5 to 0 eV": 0.39, "−0.3 to 0 eV": 0.35, "0 to 0.3 eV": 0.37, "0 to 1.5 eV": 0.39}, "shares_at_the_fermi_level_percent": {"Ga 4p": 23, "Sr 4d": 15, "Ga 4s": 4, "the rest": 58}, "states_at_the_fermi_level_per_eV_per_atom_of_its_element": {"Sr 4d": 0.74, "Ga 4s": 0.072, "Ga 4p": 0.38}}, "structure": {"cell": {"a": 5.737, "b": 14.16, "c": 7.615, "beta": 111.68}, "sites": [["Sr", "2a", 0, 0, 0], ["Mg", "2c", 0, 0, 0.5], ["Mg", "8j", 0.1018, 0.3887, 0.2141], ["Mg", "8j", 0.1721, 0.1786, 0.3472], ["Ga", "2d", 0, 0.5, 0.5], ["Ga", "4e", 0.25, 0.25, 0]], "relaxed_in": "r²SCAN", "starting_structure": "a calculated one from the Alexandria database"}, "ground_state": {"method": "r²SCAN", "program": "our DFT code", "energy_above_hull_meV_per_atom": 42, "magnetic_order": "none"}, "notes_on_the_results": {"notes": ["Within 1.5 eV of the Fermi level the density of states, per eV and atom and averaged over about 0.1 eV, is highest (0.49) at +1.25 eV. Within 1.5 eV of the Fermi level it is lowest (0.33) at +0.50 eV.", "The rest of the states lies in shells that aren't named, such as most elements' outer s, or in no orbital, as between the atoms. At the Fermi level it is so large that the named shells are a poor description. Most metals' empty p shells aren't projected on, so their neighbours' counts and shares take in part of that weight."]}, "run_times": {"this_property": ["Our DFT code, r²SCAN single point with density of states, 2 runs (13 atoms, 245 k-points, 1,690-point k-mesh for the density of states): 60 to 63 s each on 16 vCPUs (AMD EPYC).", "Of these, the runs added for the analysis of the shells (methods run: r²SCAN) used 16 vCPU-minutes.", "Of these, the runs added for the analysis of the Fermi level (methods run: r²SCAN) used 17 vCPU-minutes.", "A calculation may also rest on runs that weren't added for it."]}}